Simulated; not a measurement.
{"formula": "Tl2PuI2Br4", "space_group": "C2/m", "property": "electric field gradients and quadrupole couplings", "method": {"name": "r²SCAN+U (U = 1 eV on Pu)", "program": "dft", "known_error": "In our tests on 74 crystals, none a known magnet or with a U, 83 quadrupole couplings lay typically 10% from the measured ones, but small ones can be far off, and in four salts with nearly degenerate d orbitals Fe's Mössbauer splittings were mostly 1.6 to 3 times too large."}, "notes": ["The gradients are for atoms at rest. Vzz is the tensor's principal value of largest size. A coupling is the size of eQVzz/h, for the isotope's tabulated quadrupole moment Q (Stone, IAEA, INDC(NDS)-0833, 2021).", "Spin–orbit coupling is left out, which can move the gradients at and beside Tl, Pu and I. In our tests it moved some heavy elements' by next to nothing, and Bi's in Bi₂Se₃ by over half.", "We haven't compared a gradient at Tl with measurement, so the known error doesn't cover it.", "The gradients are those of the magnetic state, whose order, uneven filling of the orbitals or slight distortion can give a site a gradient or an asymmetry that the structure's symmetry forbids. Where it makes a site's atoms differ, the largest is given. An NQR line leaves out the hyperfine field of that order, which would split it.", "The remaining notes are on the crystal's structure and ground state.", "r²SCAN+U can choose the wrong magnetic order, or give one to a crystal that really has none."], "caution": "Some of these results are doubtful; see the notes after them.", "structure": {"cell": {"a": 13.775, "b": 7.618, "c": 7.955, "beta": 123.54}, "sites": [["Tl", "4i", 0.2388, 0, 0.6945], ["Pu", "2a", 0, 0, 0], ["I", "4i", 0.2548, 0, 0.1602], ["Br", "8j", 0.0512, 0.2487, 0.2917]], "relaxed_in": "r²SCAN+U (U = 1 eV on Pu)", "starting_structure": "a calculated one from the Alexandria database"}, "values": {"sites": {"Tl": {"Vzz_1e21_V_per_m2": -3.04, "asymmetry": 0.87}, "Pu": {"Vzz_1e21_V_per_m2": null}, "I": {"Vzz_1e21_V_per_m2": 17.1, "asymmetry": 0.11, "isotope": "127I", "quadrupole_coupling_size_MHz": 285, "highest_NQR_line_MHz": 85.4}, "Br": {"Vzz_1e21_V_per_m2": 7.35, "asymmetry": 0.12, "Vzz_axis": "towards a neighbouring Pu", "isotope": "79Br", "quadrupole_coupling_size_MHz": 54.9, "highest_NQR_line_MHz": 27.5}}}, "ground_state": {"method": "r²SCAN+U", "program": "dft", "energy_above_hull_meV_per_atom": 67, "magnetic_order": "antiferromagnetic", "kind_of_order_is_decided_in_this_method": false}, "notes_on_the_results": {"notes": ["In 10²¹ V/m², Vzz comes out as −29.1 (asymmetry 0.44) at Pu. That isn't given as a value, since the f shell may be partly filled, and this calculation can't be relied on for which of its orbitals are filled.", "Among the atoms of Br, Vzz lies along 2 different directions.", "By Löwdin's projections, Br's p orbital along the axis of Vzz holds 1.71 electrons, and the two across it 1.79 each on average. These counts move charge from anions to cations, so they compare only between sites with like neighbours, and to about 0.03 electron. In our tests an imbalance of under 0.2 electron followed the gradient poorly.", "Where the asymmetry is near 1, Vzz's sign and axis say little.", "The remaining notes are on the crystal's structure and ground state.", "The crystal's relaxation began in space group I4/mmm with 9 atoms in the primitive cell, and didn't keep that symmetry.", "The ground state's moments on plutonium are the spins alone, without the orbital moments that spin–orbit coupling brings. The real moments on plutonium, and their order, may be quite different, or they may vanish.", "The magnetic order is undecided, since the lowest states are too close to rank with confidence. The spins lie 7.6 Å or more apart and hardly couple, so they would be paramagnetic at all but the lowest temperatures.", "The gap depends on the order: in r²SCAN+U and on the same k-points, another state, with a net moment of 4.0 μB per formula unit, has a gap that is 0.06 eV narrower.", "The electrons with a U may settle in several states, and this is the lowest that a search found in this cell. An order of f orbitals can distort a crystal far more here than it really does."]}, "run_times": {"this_property": ["r²SCAN+U single point with electric field gradients (18 atoms, 60 k-points, spin-polarised): 23 s on 16 vCPUs (AMD EPYC).", "r²SCAN+U single point (18 atoms, 60 k-points, spin-polarised): 40 s on 16 vCPUs (AMD EPYC).", "Together these used 17 vCPU-minutes."]}}